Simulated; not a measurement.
{"formula": "La2PtCuZn4", "space_group": "Amm2", "property": "Bader charges", "method": {"name": "r²SCAN, with Bader's analysis of the density", "program": "our DFT code", "known_error": "In our tests on over 100 crystals, our DFT code's and VASP's mean charges of an element differed by 0.01 e in the median, and by about 0.3 e at most, in perchlorates, where our DFT code's match a calculation with all the electrons."}, "notes": ["Sites are numbered by element in the order of the structure's list, and are given only where an element's atoms differ by 0.05 e or more.", "A Bader charge is not an oxidation state: in a salt it's usually smaller, and in an alloy it also counts how the atoms share the space.", "Our own script averages the atoms' charges, and gives any maximum of the density on a bond between two like atoms of a non-metal or metalloid to those atoms.", "Electrons between the atoms, as in an electride, count as an atom's unless the density has a maximum there.", "The values leave out spin–orbit coupling."], "structure": {"cell": {"a": 7.205, "b": 4.356, "c": 9.939}, "sites": [["La", "2a", 0, 0, 0], ["La", "2b", 0.5, 0, 0.142], ["Pt", "2a", 0, 0, 0.2839], ["Cu", "2b", 0.5, 0, 0.8541], ["Zn", "4c", 0.1963, 0, 0.7173], ["Zn", "4c", 0.3159, 0, 0.4265]], "relaxed_in": "r²SCAN", "starting_structure": "a calculated one from the Open Quantum Materials Database"}, "values": {"mean_charges_e": {"La": 1.4, "Pt": -1.42, "Cu": -0.66, "Zn": -0.18}, "charges_of_unlike_sites_e": {"La1": 1.45, "La2": 1.36, "Zn1": -0.13, "Zn2": -0.24}, "mean_basin_volumes_Å3": {"La": 22.1, "Pt": 24.3, "Cu": 17.3, "Zn": 17.6}}, "ground_state": {"method": "r²SCAN", "program": "our DFT code", "energy_above_hull_meV_per_atom": 34, "magnetic_order": "none"}, "run_times": {"this_property": ["Our DFT code, r²SCAN single point with Bader charges (8 atoms, 600 k-points): 49 s on 4 vCPUs (AMD EPYC)."]}}